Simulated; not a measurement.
{"formula": "CuB2C8N8", "space_group": "C2/m", "property": "band gap", "method": {"name": "HSE06, without phonons or spin–orbit coupling", "program": "dft", "known_error": "In our tests on 44 magnetic insulators of 3d metals, HSE06 missed the measured gap, mostly an edge of absorption, by 0.7 eV on average, and was usually too wide."}, "notes": ["The least direct gap is taken within one spin.", "HSE06's band edges were sought on its k-mesh, at points where the ground state's bands lie at or near their edges, and where its own levels pointed to a narrower gap. So a place that symmetry doesn't fix is usually taken from those bands, and is only rough.", "Excitations within a partly filled d shell can absorb light far below this gap.", "Coordinates of k are in the reciprocal axes of the conventional cell.", "The remaining notes are on the crystal's structure and ground state.", "r²SCAN+rVV10 can choose the wrong magnetic order, or give one to a crystal that really has none."], "caution": "The crystal's structure or ground state is in some doubt; see the notes after the results.", "values": {"band_gap_eV": 4.79, "gap_type": "indirect", "valence_top_at": "zone-boundary point k = (0, 0, 0.5)", "conduction_bottom_at": "zone-boundary point k = (0.5, 0.5, 0)", "least_direct_gap_eV": 4.82, "least_direct_gap_at": "near k = (0.01, 0.46, 0.43)", "sizes_of_the_largest_moments_within_atomic_spheres_μB": {"Cu": 0.8}}, "structure": {"cell": {"a": 13.084, "b": 7.255, "c": 5.898, "beta": 93.91}, "sites": [["Cu", "2a", 0, 0, 0], ["B", "4i", 0.3321, 0, 0.6398], ["C", "4i", 0.2168, 0, 0.7047], ["C", "4i", 0.3364, 0, 0.3727], ["C", "8j", 0.1119, 0.3225, 0.2558], ["N", "4i", 0.1324, 0, 0.7486], ["N", "4i", 0.3382, 0, 0.1776], ["N", "8j", 0.0717, 0.1939, 0.1799]], "relaxed_in": "r²SCAN+rVV10", "starting_structure": "a calculated one from the Materials Project"}, "ground_state": {"method": "r²SCAN+rVV10", "program": "dft", "energy_above_hull_meV_per_atom": 633, "band_gap_eV": 1.63, "magnetic_order": "ferromagnetic", "kind_of_order_is_decided_in_this_method": false}, "notes_on_the_results": {"notes": ["Both edges belong to the minority spin.", "The remaining notes are on the crystal's structure and ground state.", "The magnetic order is undecided, since the lowest states are too close to rank with confidence."]}, "run_times": {"this_property": ["HSE06 single point with band energies (19 atoms, 30 k-points, bands at 6 k-points, spin-polarised): 34 s on 16 vCPUs (AMD EPYC)."]}}